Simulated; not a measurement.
{"formula": "KAu3Si2", "space_group": "C2/m", "property": "relaxed structure and formation energy", "method": {"name": "r²SCAN", "program": "our DFT code", "known_error": "On alloys and other crystals with few anions or none in our tests, it missed measured formation enthalpies by 0.05 eV per atom and volumes by 1.5% on average. Its competing phases and elements may have used any of our builds. Put on one zero, their energies agreed within 0.13 meV per atom in nine of ten, but about one magnetic run in fifty ended in another state."}, "notes": ["A learned potential took the relaxation's first steps, and DFT finished it. No distortion of lower symmetry was looked for, except any that an order of spins or orbitals brings, so the crystal may be unstable against one.", "The values with spin–orbit coupling rest on a further run, with no atom moved. All the others leave it out. In our tests on six compounds, our DFT code and VASP differed by 0.01 eV per atom on average in the coupling's effect on the formation energy.", "The hull is built from a list of measured and predicted phases of these elements, in the same method. Most of those were relaxed by a learned potential and then loosely by DFT, which in a few left the potential's cell as it was.", "In our tests the cohesive energies of 22 transition metals missed by 0.4 eV per atom on average, and a compound carries its elements' errors in proportion.", "The states at the Fermi level are averaged over about 0.1 eV.", "A label such as Au1 counts that element's sites, in the structure's order.", "The formation energy is relative to bcc K, fcc Au and diamond Si.", "Our list of phases has no other structure of this formula, so none was compared."], "values": {"formation_energy_eV_per_atom": -0.258, "energy_above_hull_meV_per_atom": 5, "cohesive_energy_eV_per_atom": 3.67, "band_gap_eV": 0.0, "states_at_fermi_level_per_eV_per_atom": 0.11, "unenhanced_sommerfeld_coefficient_mJ_per_K2_per_mol_of_atoms": 0.25, "density_g_per_cm3": 8.43, "volume_Å3_per_atom": 22.52, "magnetic_order": "none", "formation_energy_with_spin_orbit_eV_per_atom": -0.272, "band_gap_with_spin_orbit_eV": 0.0, "states_at_fermi_level_with_spin_orbit_per_eV_per_atom": 0.09, "dimensions_of_bonding": 3, "is_polar": false, "nearest_neighbours_Å": {"Au–Si": 2.42, "K–Au": 3.37}, "neighbours": {"K": "10 Au (4 at 3.37, 2 at 3.43 and 4 at 3.83 Å) and 2 Si at 3.61 Å [4 more Si at 4.02 Å]", "Au1": "2 Si at 2.42 Å (180° apart) and 4 K at 3.37 Å", "Au2": "4 Si (1 at 2.45, 2 at 2.55 and 1 at 2.56 Å), 2 Au at 2.85 Å and 3 K (1 at 3.43 and 2 at 3.83 Å) [3 more Au at 3.78 to 3.80 Å]", "Si": "5 Au at 2.42 to 2.56 Å, 2 Si at 3.00 Å and 1 K at 3.61 Å [2 more K at 4.02 Å]"}, "lowest_mixture_of_other_formulas": [{"formula": "KAu3Si", "space_group": "Amm2", "share_of_atoms": 0.833, "formation_energy_eV_per_atom": -0.317, "structure_is_from": "OQMD"}, {"formula": "Si", "share_of_atoms": 0.167}], "energy_above_that_mixture_meV_per_atom": 5}, "structure": {"cell": {"a": 12.52, "b": 4.68, "c": 4.852, "beta": 108.04}, "sites": [["K", "2a", 0, 0, 0], ["Au", "2d", 0, 0.5, 0.5], ["Au", "4i", 0.2459, 0, 0.8297], ["Si", "4i", 0.2972, 0, 0.3827]], "relaxed_in": "r²SCAN", "before_relaxation": {"source": "a guess, made by putting other elements into another crystal's structure, and relaxing or resizing it with learned potentials", "space_group": "C2/m", "cell": {"a": 12.693, "b": 4.534, "c": 4.92, "beta": 107.53}, "sites": [["K", "2a", 0, 0, 0], ["Au", "2d", 0, 0.5, 0.5], ["Au", "4i", 0.2508, 0, 0.8279], ["Si", "4i", 0.3023, 0, 0.3859]]}}, "notes_on_the_results": {"notes": ["The relaxed crystal is itself among the listed phases, one built by analogy with a form of BaAu₃Si₂.", "No lower state came from starting with parallel spins.", "It has no gap, as the valence and conduction bands overlap, by at least 0.25 eV.", "With spin–orbit coupling it has no gap, as the valence and conduction bands overlap by at least 0.15 eV. Without it there is none, as they overlap by at least 0.25 eV. The two overlaps come from different k-points, so a change in them needn't all be the coupling's."]}, "run_times": {"relaxation_and_ground_state": ["The learned potential PET-MAD, first guess at the structure, which DFT may not use (6 atoms): 15 s on 4 vCPUs (AMD EPYC).", "Our DFT code, r²SCAN single point, 5 runs (6 atoms): from 5 s (75 k-points, spin-polarised) to 14 s (750 k-points) on 4 vCPUs (AMD EPYC), summing to 44 s.", "Our DFT code, r²SCAN relaxation (6 atoms, 288 k-points, 9 steps): 7 s on 16 vCPUs (AMD EPYC).", "Our DFT code, r²SCAN single point with band energies, 2 runs (6 atoms, 360 k-points): 5 s (bands at 468 k-points) and 10 s (bands at 1,744 k-points) on 16 vCPUs (AMD EPYC).", "Our DFT code, r²SCAN single point with band energies, 2 runs (6 atoms, 360 k-points): 7 s (bands at 41 k-points) and 7 s (bands at 30 k-points) on 4 vCPUs (AMD EPYC).", "Our DFT code, r²SCAN single point with density of states (6 atoms, 147 k-points, 1,176-point k-mesh for the density of states): 4 s on 16 vCPUs (AMD EPYC).", "Our DFT code, r²SCAN+SOC single point with density of states (6 atoms, 147 k-points, 1,176-point k-mesh for the density of states): 33 s on 16 vCPUs (AMD EPYC).", "Our DFT code, r²SCAN+SOC single point with band energies (6 atoms, 147 k-points, bands at 13 k-points): 5 s on 16 vCPUs (AMD EPYC).", "Together these used 22 vCPU-minutes."]}}